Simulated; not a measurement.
{"formula": "CaSc2HfS6", "space_group": "R3", "property": "Bader charges", "method": {"name": "r²SCAN, with Bader's analysis of the density", "program": "our DFT code", "known_error": "In our tests on over 100 crystals, our DFT code's and VASP's mean charges of an element differed by 0.01 e in the median, and by about 0.3 e at most, in perchlorates, where our DFT code's match a calculation with all the electrons."}, "notes": ["A Bader charge is not an oxidation state: in a salt it's usually smaller, and in an alloy it also counts how the atoms share the space.", "Our own script averages the atoms' charges, and gives any maximum of the density on a bond between two like atoms of a non-metal or metalloid to those atoms.", "The values leave out spin–orbit coupling.", "The remaining notes are on the crystal's structure and ground state.", "The gap in r²SCAN is typically 20 to 30% too narrow, by our tests."], "structure": {"cell": {"a": 6.575, "c": 17.836}, "sites": [["Ca", "3a", 0, 0, 0], ["Sc", "3a", 0, 0, 0.1994], ["Sc", "3a", 0, 0, 0.7048], ["Hf", "3a", 0, 0, 0.5121], ["S", "9b", 0.0023, 0.3217, 0.1106], ["S", "9b", 0.0606, 0.7066, 0.2738]], "relaxed_in": "r²SCAN", "starting_structure": "a calculated one from the Alexandria database"}, "values": {"mean_charges_e": {"Ca": 1.53, "Sc": 1.9, "Hf": 2.3, "S": -1.27}, "mean_basin_volumes_Å3": {"Ca": 13.5, "Sc": 10.3, "Hf": 12.5, "S": 29.3}}, "ground_state": {"method": "r²SCAN", "program": "our DFT code", "energy_above_hull_meV_per_atom": 53, "magnetic_order": "none"}, "run_times": {"this_property": ["Our DFT code, r²SCAN single point with Bader charges (10 atoms, 6×6×6 k-mesh): 22 s on 4 vCPUs (AMD EPYC)."]}}